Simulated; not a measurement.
{"formula": "Y2Ni3AuGa4", "space_group": "P-4m2", "property": "magnetic moments under pressure", "method": {"name": "r²SCAN, from cells of slightly less and more volume with the shape and atoms relaxed, at 0 K", "program": "dft", "known_error": "In our tests of r²SCAN on three strongly magnetic metals, the net moment's fall with pressure was within 12% of the measured one in two of them, but three times too small in YFe₂, and in 29 crystals whose d ln m/d ln V was 1 or more, another meta-GGA found no magnetic order in half, and typically differed by a factor of two in the rest."}, "notes": ["The values leave out spin–orbit coupling."], "caution": "The crystal's structure or ground state is in some doubt; see the notes after the results.", "structure": {"cell": {"a": 4.05, "c": 10.229}, "sites": [["Y", "2g", 0, 0.5, 0.2637], ["Ni", "1a", 0, 0, 0], ["Ni", "2g", 0, 0.5, 0.6271], ["Au", "1b", 0.5, 0.5, 0], ["Ga", "1c", 0.5, 0.5, 0.5], ["Ga", "1d", 0, 0, 0.5], ["Ga", "2g", 0, 0.5, 0.8531]], "relaxed_in": "r²SCAN", "starting_structure": "a calculated one from the Alexandria database"}, "values": {"log_moment_slope_with_log_volume": 1.34, "hydrostatic_bulk_modulus_GPa": 118}, "ground_state": {"method": "r²SCAN", "program": "dft", "energy_above_hull_meV_per_atom": 55, "magnetic_order": "ferromagnetic", "kind_of_order_is_decided_in_this_method": false}, "notes_on_the_results": {"notes": ["With 2% less and more volume (steps of 0.02 in ln V), and the shape and atoms relaxed, in the same magnetic order, the pressure changes by +2.47 and −2.26 GPa, which is a bulk modulus of 118 GPa. Each 1% of volume changes a by 0.40% and c by 0.21%.", "The integral of the spin density's size, which is 0.07 μB per atom, changes by −2.85% when squeezed and by +2.52% when stretched, so d ln m/d ln V is 1.34. The net moment changes by −0.011 and +0.008 μB per formula unit.", "The remaining notes are on the crystal's structure and ground state.", "The magnetic order is undecided, since the lowest states are too close to rank with confidence. DFT often gives a metal weak moments that the real one lacks, so this one's may not be real."]}, "run_times": {"this_property": ["r²SCAN relaxation in a fixed cell, 5 runs (10 atoms, 576 k-points, spin-polarised): from 35 s (2 steps) to 89 s (4 steps) on 16 vCPUs (Intel Xeon), summing to 5.2 min."]}}